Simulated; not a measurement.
{"formula": "Tl2InPaCl8", "space_group": "P2/m", "property": "spin–orbit splittings at the band edges", "method": {"name": "r²SCAN with spin–orbit coupling", "program": "dft", "known_error": "In our tests on 11 semiconductors with no atom heavier than tellurium, r²SCAN's split-off energies were typically 5% under the measured ones (in Carrier and Wei, arXiv:cond-mat/0403409), while its gaps are usually too narrow, and its spin splittings have had only one test against measurement (Sakano et al., arXiv:1205.3005)."}, "notes": ["The bands, and so the gap, were made self-consistent with spin–orbit coupling, with no atom moved.", "The crystal has an inversion, which with time reversal keeps every level twofold, so no band's spins are split.", "Coordinates of k are in the reciprocal axes of the conventional cell.", "The remaining notes are on the crystal's structure and ground state.", "Few compounds of Pa have been made, so a missing competing phase is likelier than usual.", "Where empty 5f levels set the gap, that in r²SCAN+rVV10 can be far narrower than a hybrid functional's, and we haven't tested it against measurement.", "With spin–orbit coupling a gap in r²SCAN+rVV10 is usually too narrow, so it needn't be nearer the real one than the gap without."], "caution": "The crystal's structure or ground state is in some doubt; see the notes after the results.", "structure": {"cell": {"a": 7.411, "b": 9.556, "c": 5.759, "beta": 106.54}, "sites": [["Tl", "2i", 0, 0.2247, 0], ["In", "1g", 0.5, 0, 0.5], ["Pa", "1h", 0.5, 0.5, 0.5], ["Cl", "2m", 0.2542, 0, -0.0334], ["Cl", "2n", 0.2904, 0.5, 0.0676], ["Cl", "4o", 0.2854, 0.3015, 0.5678]], "relaxed_in": "r²SCAN+rVV10", "starting_structure": "a calculated one from the Alexandria database"}, "values": {"r²SCAN_gap_without_the_coupling_eV": 0.95, "r²SCAN_gap_with_the_coupling_eV": 0.83, "valence_top_at": "zone-boundary point k = (0.5, 0.5, −0.5)", "conduction_bottom_at": "zone-boundary point k = (0.5, 0, 0)", "valence_spin_splitting_meV": 0, "valence_spin_splitting_coefficient_α_eV_Å": 0, "conduction_spin_splitting_meV": 0, "conduction_spin_splitting_coefficient_α_eV_Å": 0}, "ground_state": {"method": "r²SCAN+rVV10", "program": "dft", "energy_above_hull_meV_per_atom": 100, "magnetic_order": "none"}, "notes_on_the_results": {"notes": ["Without the coupling, the conduction edge at the zone-boundary point k = (0.5, 0, −0.5) has three levels within 287 meV. With it, the second pair of levels there lies 366 meV higher than the first, and the third 444 meV higher. The closest fit to one threefold level has a split-off energy of 295 meV. That doesn't count as a value, since they may be unrelated f levels of Pa.", "Without the coupling, the valence edge isn't a threefold level that lies clear of the other bands, so it gets no split-off energy.", "The remaining notes are on the crystal's structure and ground state.", "The crystal's relaxation moved far from the starting structure."]}, "run_times": {"this_property": ["r²SCAN single point, 2 runs (12 atoms): 6 s (24 k-points) and 14 s (96 k-points) on 4 vCPUs (AMD EPYC).", "r²SCAN single point with band energies, 2 runs (12 atoms, 60 k-points): 5 s (bands at 29 k-points) and 9 s (bands at 123 k-points) on 16 vCPUs (AMD EPYC).", "r²SCAN+SOC single point with band energies (12 atoms, 40 k-points, with a search for the band edges over many further k-points): 10 s on 16 vCPUs (AMD EPYC).", "Together these used 7.7 vCPU-minutes."]}}